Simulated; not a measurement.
{"material": "amorphous SiO₂/largely crystalline HfO₂ with an oxide layer of 75% Zr and 25% Ti", "family": "dipole layers between amorphous silica and largely crystalline hafnia", "design": {"dopant": "Zr", "codopant": "Ti", "share": 25}, "added_cations_1e14_per_cm2": {"Ti": 1.81, "Zr": 5.44}, "method": "Learned potentials made this structure. NEP89 quenched the two films, and PET-MAD relaxed them, and then, with every mass set to 25 u, melted the middle of the stack at 5000 K, held it at 3200 K for 4.5 ps, cooled it to 1400 K in 9 ps and then to 100 K, and relaxed it. r²SCAN at 500 eV (PAW, Γ point, dipole correction) then relaxed it for up to 12 steps, towards 0.12 eV/Å. Atoms tagged 0 stayed where the potentials put them, and those tagged 2 moved as one body. The undoped stacks' and crystalline oxides' values were calculated beforehand in the DFT code, with the same PAW files. A threshold shift is the vacuum step of a blank, which is the same stack with a layer of HfO₂, less this stack's.", "check_against_measurements": "This method missed its check: for six elements, differences between mean shifts were 0.32 V off, where 0.25 was allowed and predicting no change gives 0.44. That supports a large change's direction, and not its size. The other quantities are unchecked. Measured with Ti alone, in other stacks: about +0.25 V for 1 nm of its oxide (Maeng et al., Applied Physics Letters 96, 082905, 2010). No measured shift was compared for Zr.", "limits": "There is no silicon channel, gate metal or fixed charge, and the layer was put at the interface by hand. The potentials have no explicit long-range electrostatics. PET-MAD's energies favour large dipoles more than r²SCAN's do, so it probably exaggerates differences between layers. The slab's free faces can set its gap. The melt's height is fixed by an assumed volume for each oxide, which the added thickness mostly repeats.", "note": "This is one small glass. Its step scatters from glass to glass by 0.6 to 1.2 V, depending on the layer, so only the mean of many is a prediction. A state's shares are as the DFT code divides it among the atoms, and another division would give other shares.", "zero_of_the_shifts": "The blank only adds HfO₂ to HfO₂, which should shift nothing, yet its vacuum step lies 0.26 ± 0.05 V from that of the stack with no layer, for an unknown cause. So the zero of these shifts is unsure by about that much, and those from the blank were mostly more negative than the measured ones. This layer's mean shift is negative from the blank and positive from the stack with no layer, so the calculation doesn't show which way it moves a threshold.", "threshold_shift_of_all_cells_V": {"mean": -0.047, "standard_error": 0.061, "cells": 127, "mean_from_the_stack_with_no_layer": 0.218}, "r2SCAN": {"vacuum_step_hafnia_less_silica_eV": -1.521, "slab_gap_eV": 3.468, "highest_filled_state_shares": {"Si": 0.0, "O": 0.95, "Hf": 0.04, "Zr": 0.0, "Ti": 0.0}, "lowest_empty_state_shares": {"Si": 0.0, "O": 0.22, "Hf": 0.07, "Zr": 0.0, "Ti": 0.71}, "threshold_shift_V": -0.006, "largest_force_left_eV_per_angstrom": 0.058, "dopants": {"Ti": {"effective_coordination_number": 4.45, "oxygen_bond_angstrom": 1.891, "share_of_its_oxygens_on_Si": 0.0, "share_of_its_oxygens_on_Hf": 0.8}, "Zr": {"effective_coordination_number": 5.2, "oxygen_bond_angstrom": 2.098, "share_of_its_oxygens_on_Si": 0.29, "share_of_its_oxygens_on_Hf": 0.68}}, "Si_O_Si_bridges": 43, "oxygens_on_one_Si": 10, "O_O_bonds": 0}, "structure_from_the_learned_potentials": {"cell_angstrom": [10.5, 10.5, 29.0], "elements": "Si Si O O Si O Si O Si Si O O O O O O Si O O Si O O Si O O O O O Si O O O O Si O O Si Si O O Si O Si Si O O Si Si O O O O O O Si O O O O O O O Si O O Si O Si Si O O Si O O O Hf Hf O Hf Hf O Hf Hf O O O O O O Hf O O O O O O O O O Hf Hf O O O Hf Hf O O O Hf O O O O Hf O Hf O O Hf Hf O Hf Hf Hf Hf O O O O O Hf O Hf O O O O O Hf O O O Hf O O Zr Zr Zr O O O O Ti Zr O O O Ti O Zr O O Zr O O O O", "tags": "101011110001111000100001101100000001100111100011101010011100011000010001112212221112122122111221222121121112122221211122121121211122221121211122111111111111111111111111", "positions_angstrom": [[0.744, 3.909, 11.886], [3.743, 7.962, 6.107], [0.701, 6.28, 15.483], [6.683, 7.696, 8.002], [8.554, 4.464, 13.174], [1.215, 7.754, 9.487], [6.996, 9.816, 11.645], [2.693, 5.598, 9.11], [7.82, 4.75, 7.16], [2.595, 2.684, 7.436], [5.491, 1.182, 6.273], [3.093, 0.015, 12.637], [9.494, 7.565, 13.17], [5.842, 10.45, 12.615], [6.357, 9.852, 10.14], [7.615, 5.301, 8.678], [2.109, 6.927, 8.416], [10.08, 1.79, 8.273], [6.117, 6.451, 10.48], [6.416, 6.373, 8.886], [4.412, 10.348, 8.235], [3.906, 3.559, 7.756], [4.159, 0.345, 6.699], [8.399, 0.179, 11.767], [7.323, 8.286, 12.011], [9.396, 4.462, 6.997], [3.857, 6.771, 11.631], [4.476, 1.057, 10.687], [6.806, 7.455, 6.39], [1.114, 6.364, 7.284], [6.284, 1.548, 8.77], [2.072, 2.208, 8.873], [2.573, 7.153, 5.255], [4.028, 4.717, 8.877], [5.128, 5.672, 8.224], [0.606, 3.768, 10.247], [10.135, 8.171, 9.497], [6.64, 1.864, 7.204], [7.368, 5.939, 6.135], [9.75, 3.664, 12.461], [1.693, 9.986, 13.242], [5.198, 5.009, 12.863], [9.931, 0.077, 11.23], [9.496, 8.738, 6.462], [3.752, 9.564, 5.807], [1.523, 3.654, 6.763], [4.484, 0.826, 12.308], [0.565, 2.312, 9.49], [4.513, 4.385, 10.397], [0.493, 5.216, 5.067], [8.008, 5.662, 12.212], [6.892, 3.44, 6.927], [1.284, 5.404, 12.309], [9.544, 8.254, 8.023], [1.056, 6.641, 5.692], [9.286, 7.236, 10.505], [9.942, 9.701, 9.905], [0.137, 1.443, 10.788], [3.296, 7.754, 7.671], [2.926, 1.389, 6.546], [8.011, 1.134, 6.807], [0.456, 9.853, 12.24], [5.013, 5.617, 11.379], [10.473, 7.84, 5.51], [5.292, 7.533, 5.774], [9.605, 1.288, 6.779], [10.063, 10.273, 6.397], [5.342, 0.429, 9.458], [0.107, 3.94, 6.059], [7.954, 8.522, 5.92], [10.096, 2.412, 5.67], [8.528, 7.183, 11.951], [3.552, 9.064, 19.651], [5.978, 9.232, 20.278], [1.946, 4.09, 22.116], [8.666, 0.589, 23.498], [7.4, 2.306, 17.601], [4.665, 7.595, 21.922], [3.419, 0.592, 23.507], [6.08, 2.341, 22.397], [0.658, 4.556, 18.086], [4.152, 5.491, 16.518], [1.865, 9.46, 18.736], [9.917, 4.094, 21.912], [3.375, 6.074, 20.008], [9.916, 0.592, 21.916], [4.715, 2.345, 23.874], [2.046, 9.637, 16.752], [4.665, 0.595, 21.92], [0.833, 5.842, 22.398], [0.587, 2.384, 20.328], [0.62, 9.504, 20.337], [0.614, 0.591, 18.229], [9.914, 7.593, 21.913], [1.946, 7.594, 22.117], [7.606, 7.648, 18.553], [9.964, 2.344, 23.872], [7.524, 9.342, 23.921], [7.523, 5.837, 23.927], [9.252, 7.352, 15.131], [6.08, 9.342, 22.4], [0.685, 5.757, 20.286], [8.607, 3.786, 17.058], [2.273, 2.342, 23.933], [9.495, 7.623, 19.647], [9.845, 0.736, 19.821], [0.694, 7.686, 18.519], [2.274, 9.342, 23.932], [3.401, 6.689, 14.968], [3.418, 7.592, 23.509], [7.195, 0.591, 22.106], [4.665, 4.099, 21.922], [1.945, 0.592, 22.119], [5.959, 5.817, 20.321], [0.832, 2.341, 22.401], [5.358, 2.363, 20.303], [10.238, 4.525, 16.202], [3.657, 0.824, 18.328], [9.964, 9.338, 23.872], [8.669, 7.588, 23.499], [9.981, 4.043, 19.733], [7.522, 2.339, 23.921], [4.92, 0.434, 19.798], [4.919, 7.515, 19.737], [0.832, 9.341, 22.401], [1.855, 7.852, 15.873], [7.196, 4.092, 22.107], [3.417, 4.429, 18.162], [6.406, 0.707, 18.418], [9.117, 5.144, 14.535], [7.192, 7.59, 22.114], [3.418, 4.091, 23.508], [9.964, 5.839, 23.869], [8.668, 4.089, 23.497], [7.401, 3.419, 13.577], [5.332, 6.562, 17.911], [4.715, 5.842, 23.884], [5.434, 9.577, 16.773], [2.272, 5.842, 23.928], [4.796, 4.25, 19.723], [8.686, 2.352, 19.344], [8.704, 5.632, 19.473], [4.717, 9.344, 23.878], [6.078, 5.839, 22.405], [5.997, 5.018, 15.863], [1.974, 8.447, 13.775], [2.622, 6.583, 13.081], [7.378, 9.408, 17.45], [0.19, 0.403, 16.253], [3.501, 1.045, 15.497], [1.753, 2.92, 12.684], [8.828, 9.578, 19.203], [4.47, 2.149, 13.249], [1.983, 5.838, 18.829], [2.395, 2.403, 14.517], [5.958, 2.121, 16.128], [8.692, 0.652, 16.8], [7.758, 8.449, 15.785], [4.711, 0.734, 16.745], [0.666, 2.689, 15.721], [5.6, 3.596, 14.343], [9.009, 6.221, 16.822], [6.343, 3.921, 18.431], [7.319, 5.705, 17.803], [1.185, 0.51, 14.395], [2.756, 6.876, 17.437], [3.557, 3.957, 15.179], [10.442, 8.895, 15.711]]}, "structure_after_r2SCAN": {"cell_angstrom": [10.5, 10.5, 29.0], "elements": "Si Si O O Si O Si O Si Si O O O O O O Si O O Si O O Si O O O O O Si O O O O Si O O Si Si O O Si O Si Si O O Si Si O O O O O O Si O O O O O O O Si O O Si O Si Si O O Si O O O Hf Hf O Hf Hf O Hf Hf O O O O O O Hf O O O O O O O O O Hf Hf O O O Hf Hf O O O Hf O O O O Hf O Hf O O Hf Hf O Hf Hf Hf Hf O O O O O Hf O Hf O O O O O Hf O O O Hf O O Zr Zr Zr O O O O Ti Zr O O O Ti O Zr O O Zr O O O O", "tags": "101011110001111000100001101100000001100111100011101010011100011000010001112212221112122122111221222121121112122221211122121121211122221121211122111111111111111111111111", "positions_angstrom": [[0.77, 3.943, 11.861], [3.743, 7.962, 6.107], [0.76, 6.28, 15.464], [6.683, 7.696, 8.002], [8.548, 4.543, 13.143], [1.223, 7.772, 9.474], [7.012, 9.861, 11.637], [2.687, 5.585, 9.093], [7.82, 4.75, 7.16], [2.595, 2.684, 7.436], [5.491, 1.182, 6.273], [3.139, 0.035, 12.588], [9.488, 7.622, 13.175], [5.876, 10.531, 12.602], [6.364, 9.867, 10.139], [7.615, 5.301, 8.678], [2.109, 6.927, 8.416], [10.08, 1.79, 8.273], [6.144, 6.472, 10.481], [6.416, 6.373, 8.886], [4.412, 10.348, 8.235], [3.906, 3.559, 7.756], [4.159, 0.345, 6.699], [8.433, 0.186, 11.759], [7.305, 8.329, 12.02], [9.396, 4.462, 6.997], [3.807, 6.889, 11.415], [4.485, 1.098, 10.654], [6.806, 7.455, 6.39], [1.114, 6.364, 7.284], [6.284, 1.548, 8.77], [2.072, 2.208, 8.873], [2.573, 7.153, 5.255], [4.028, 4.717, 8.877], [5.128, 5.672, 8.224], [0.609, 3.796, 10.225], [10.15, 8.198, 9.49], [6.64, 1.864, 7.204], [7.368, 5.939, 6.135], [9.763, 3.768, 12.437], [1.763, 9.933, 13.178], [4.877, 5.218, 12.875], [9.965, 0.088, 11.213], [9.496, 8.738, 6.462], [3.752, 9.564, 5.807], [1.523, 3.654, 6.763], [4.506, 0.871, 12.266], [0.564, 2.327, 9.485], [4.532, 4.405, 10.395], [0.493, 5.216, 5.067], [7.984, 5.746, 12.215], [6.892, 3.44, 6.927], [1.418, 5.385, 12.311], [9.544, 8.254, 8.023], [1.056, 6.641, 5.692], [9.287, 7.29, 10.511], [9.97, 9.735, 9.874], [0.136, 1.474, 10.789], [3.296, 7.754, 7.671], [2.926, 1.389, 6.546], [8.011, 1.134, 6.807], [0.505, 9.845, 12.196], [4.957, 5.71, 11.309], [10.473, 7.84, 5.51], [5.292, 7.533, 5.774], [9.605, 1.288, 6.779], [10.063, 10.273, 6.397], [5.346, 0.43, 9.448], [0.107, 3.94, 6.059], [7.954, 8.522, 5.92], [10.096, 2.412, 5.67], [8.527, 7.254, 11.951], [3.647, 9.112, 19.528], [6.049, 9.26, 20.206], [2.006, 4.112, 22.05], [8.726, 0.611, 23.432], [7.494, 2.31, 17.536], [4.725, 7.617, 21.856], [3.479, 0.613, 23.441], [6.14, 2.363, 22.331], [0.707, 4.565, 18.033], [4.196, 5.536, 16.492], [1.909, 9.378, 18.655], [9.977, 4.116, 21.845], [3.422, 6.129, 19.944], [9.976, 0.614, 21.849], [4.775, 2.367, 23.808], [2.127, 9.623, 16.681], [4.725, 0.617, 21.853], [0.893, 5.863, 22.331], [0.667, 2.393, 20.254], [0.751, 9.575, 20.287], [0.698, 0.543, 18.155], [9.974, 7.615, 21.846], [2.006, 7.615, 22.051], [7.619, 7.634, 18.573], [10.024, 2.366, 23.806], [7.584, 9.364, 23.855], [7.583, 5.859, 23.86], [9.303, 7.363, 15.13], [6.14, 9.363, 22.333], [0.718, 5.77, 20.231], [8.674, 3.815, 17.024], [2.333, 2.364, 23.867], [9.512, 7.563, 19.625], [9.947, 0.727, 19.747], [0.716, 7.667, 18.522], [2.334, 9.364, 23.866], [3.542, 6.768, 14.993], [3.478, 7.614, 23.443], [7.255, 0.613, 22.04], [4.725, 4.121, 21.856], [2.005, 0.614, 22.053], [6.011, 5.824, 20.253], [0.893, 2.363, 22.335], [5.419, 2.386, 20.246], [10.309, 4.542, 16.158], [3.775, 0.927, 18.231], [10.025, 9.36, 23.806], [8.729, 7.61, 23.432], [10.044, 4.026, 19.666], [7.582, 2.361, 23.854], [4.987, 0.465, 19.719], [4.994, 7.544, 19.671], [0.892, 9.363, 22.334], [1.934, 7.869, 15.75], [7.256, 4.114, 22.041], [3.463, 4.456, 18.124], [6.506, 0.745, 18.383], [9.108, 5.17, 14.533], [7.252, 7.611, 22.048], [3.478, 4.113, 23.442], [10.024, 5.861, 23.803], [8.728, 4.111, 23.43], [7.324, 3.54, 13.461], [5.387, 6.568, 17.858], [4.775, 5.864, 23.817], [5.505, 9.608, 16.763], [2.332, 5.864, 23.862], [4.852, 4.258, 19.657], [8.776, 2.35, 19.274], [8.735, 5.597, 19.449], [4.777, 9.366, 23.812], [6.138, 5.861, 22.339], [6.017, 5.021, 15.795], [2.099, 8.399, 13.684], [2.899, 6.432, 13.051], [7.443, 9.413, 17.467], [0.256, 0.385, 16.183], [3.578, 1.069, 15.418], [1.728, 2.887, 12.638], [8.929, 9.547, 19.168], [4.469, 2.211, 13.186], [2.026, 5.875, 18.786], [2.419, 2.403, 14.444], [6.039, 2.159, 16.028], [8.758, 0.657, 16.775], [7.818, 8.444, 15.819], [4.784, 0.764, 16.669], [0.715, 2.697, 15.652], [5.596, 3.575, 14.378], [9.087, 6.245, 16.835], [6.384, 3.913, 18.356], [7.375, 5.703, 17.78], [1.27, 0.469, 14.344], [2.778, 6.928, 17.405], [3.55, 4.0, 15.129], [10.509, 8.904, 15.642]]}, "run_times": ["melt and quench of 2 cells with the learned potential PET-MAD, 64 runs (168 atoms): 2,771 to 4,837 s each on 4 vCPUs (AMD EPYC, Intel Xeon).", "r²SCAN relaxation, 128 runs (168 atoms): 106 to 725 s each on 16 vCPUs (AMD EPYC, Intel Xeon).", "HSE06 single point, 4 runs (168 atoms): 511 to 561 s each on 16 vCPUs (AMD EPYC)."]}